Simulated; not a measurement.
{"formula": "SrMgP3O2N5", "space_group": "P2_1/c", "property": "point defect", "of": {"defect": "Li on Sr's site"}, "method": {"name": "DD-RSH-CAM supercell at one k-point, with the atoms held where r²SCAN left them after a search in PBEsol, and corrected for its size", "program": "VASP 6.6.1, with our DFT code for the band gap and the permittivities, and pydefect 0.10.1 for the correction", "known_error": "Four deep acceptors' levels were 0.4 to 1.2 eV deeper than measured."}, "notes": ["Charges from +1 to −1 were calculated, in a supercell of 96 atoms whose images lie 9.6 Å apart. There, at one mean-value k-point, away from Γ, VASP relaxed ten defect structures with PBEsol, and then, with r²SCAN, the best at each charge that the defect held. A relaxation stops, often at its first step in the second functional, once it is predicted to gain under 4 meV more in the first or 8 meV in the second, and that gain is counted. One that runs out of steps may have up to 50 meV left. The size correction (after Kumagai and Oba) uses a static permittivity of 9.3 to 10.6 by axis.", "Only the nearest neighbours are listed, so longer bonds may be left out.", "In our tests on nine oxides of Zn, Cd or main-group metals, DD-RSH-CAM's gap was always wider than the measured one, by 0.7 eV on average. So this gap may be too wide, and levels may lie nearer one edge or both than is given.", "The remaining notes are on the crystal's structure and ground state.", "The gap in r²SCAN is typically 20 to 30% too narrow, by our tests."], "caution": "Some of these results are doubtful; see the notes after them.", "structure": {"cell": {"a": 6.942, "b": 6.622, "c": 13.954, "beta": 118.42}, "sites": [["Sr", "4e", 0.0188, 0.2457, 0.3935], ["Mg", "4e", 0.4797, 0.0065, 0.115], ["P", "4e", 0.2242, 0.2406, 0.7102], ["P", "4e", 0.2408, 0.7245, 0.9116], ["P", "4e", 0.4366, 0.5172, 0.1195], ["O", "4e", 0.2125, 0.0917, 0.1298], ["O", "4e", 0.2788, 0.55, 0.4502], ["N", "4e", 0.0142, 0.6997, 0.7992], ["N", "4e", 0.2295, 0.5822, 0.0029], ["N", "4e", 0.3243, 0.0239, 0.6971], ["N", "4e", 0.3911, 0.2046, 0.3381], ["N", "4e", 0.4478, 0.6889, 0.8898]], "relaxed_in": "r²SCAN", "starting_structure": "a calculated one from the Materials Project"}, "values": {"host_band_gap_eV": 6.94, "stable_charges": [0, -1], "further_charges_may_be_stable": true, "transition_levels": [{"charges": "0/-1", "above_valence_band_eV": 1.38, "below_conduction_band_eV": 5.57}]}, "ground_state": {"method": "r²SCAN", "program": "our DFT code", "energy_above_hull_meV_per_atom": 0, "magnetic_order": "none"}, "notes_on_the_results": {"notes": ["VASP then ran DD-RSH-CAM on three of the defect's structures and on the perfect cell, with the atoms held. Those are the states that were stable in r²SCAN or might become so, and the hybrid hasn't tested any other charge. The valence-band top is the perfect cell's highest level, moved by r²SCAN's step from its k-point to the true top, and the gap of 6.9 eV is DD-RSH-CAM's by our DFT code. DD-RSH-CAM's share of exact exchange falls from 100% at short range to 28% at long range, which is the inverse of the crystal's electronic permittivity, and is half way between at 0.3 Å.", "As the Fermi level rises through the gap, the defect's charge goes from 0 to −1. (0/−1) lies 1.38 eV above the valence-band top and 5.57 eV below the conduction-band bottom. No positive state was found to be stable in the gap (but no starting structure put a second hole into the first one's distortion).", "Counting from the valence-band top, the study from r²SCAN's energies, in HSE06's gap of 5.6 eV, has (0/−1) at 1.05 eV. That puts (0/−1) 4.56 eV below HSE06's conduction-band bottom. That study's energy at a charge of 0 isn't plain r²SCAN's, whose self-interaction tends to spread a carrier. The trapped hole's energy is taken from its orbital, as calculated in the same structure without that carrier.", "At a charge of −1, it has 5 N at 2.16 to 2.86 Å, where Sr had 3 O at 2.57 to 3.10 Å and 5 N at 2.61 to 3.04 Å (of which 3 O are now 3.32 to 4.10 Å away and 1 N is now 3.33 Å away), and lies 1.0 Å off the site. At a charge of 0, with one unpaired electron and 57% of the atoms' spin on one N, it has 1 O at 2.13 Å and 3 N at 2.19 to 2.59 Å, where Sr had 3 O at 2.57 to 3.10 Å and 5 N at 2.61 to 3.04 Å (of which 2 O are now 3.32 to 3.46 Å away and 2 N are now 3.45 to 3.87 Å away), and lies 0.9 Å off the site.", "At a charge of 0, DD-RSH-CAM leaves a force of 1.3 eV/Å, net of any in the perfect cell, on an atom, so that state might gain up to some tenths of an eV by relaxing. With self-interaction taken out, the study in r²SCAN traps a hole 1.05 eV from the valence-band top, at a charge of 0. Methods can differ by half an eV or more on such a carrier, even on one structure."]}, "run_times": {"this_property": ["Our DFT code, r²SCAN DFPT permittivity and Born charges with their ground state (48 atoms, 18 k-points, further k-points of its own for the field's response): 35 s on 16 vCPUs (AMD EPYC).", "Our DFT code, RPA@r²SCAN dielectric matrix at one q-point with its ground state (48 atoms, 2 k-points, 2,354 empty bands, 100 eV screening cutoff): 2.7 min on 16 vCPUs (Intel Xeon).", "Our DFT code, DD-RSH-CAM single point (48 atoms, 8 k-points): 3.3 min on 16 vCPUs (Intel Xeon).", "Our DFT code, DD-RSH-CAM's screened stand-in single point with band energies (48 atoms, 8 k-points, bands at 1 k-point): 2.8 min on 16 vCPUs (Intel Xeon).", "Our DFT code, r²SCAN single point (48 atoms, 18 k-points): 12 s on 16 vCPUs (Intel Xeon).", "Our DFT code, HSE06 single point with band energies (48 atoms, 8 k-points, bands at 1 k-point): 92 s on 16 vCPUs (AMD EPYC).", "Our DFT code, r²SCAN single point with band energies (48 atoms, 36 k-points, bands at 4 k-points): 18 s on 16 vCPUs (Intel Xeon).", "Our DFT code, r²SCAN DFPT Γ-point phonons, permittivity and Born charges with their ground state (48 atoms, 18 k-points, further k-points of its own for the field's response): 2.3 min on 16 vCPUs (AMD EPYC).", "pydefect, finite-size charge corrections, 27 runs: 2 to 4 s each on 4 vCPUs (AMD EPYC), summing to 70 s.", "Its runs, timed or not, include those on the perfect crystal, and the semilocal search for the defect's structures."]}}